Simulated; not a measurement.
{"formula": "TbZrSb", "space_group": "I4/mmm", "property": "surface energy and work function", "of": {"face": "(1 0 3)", "termination": "half a plane of Zr, with Sb at 0.35 Å beneath it as cut"}, "method": {"name": "r²SCAN+rVV10 on a slab", "program": "our DFT code", "known_error": "In our r²SCAN tests, work functions were 0.2 eV too low on average and up to 0.7 (37 faces of 16 crystals), and five elements' mean surface energies within 21% of measurement; compounds' are untested."}, "notes": ["The surface stress is rough: in our test on one face of a metal, it went from 0.8 to 1.9 N/m with the mesh and the thickness.", "The cut leaves half of one plane on each side, and a face that ends in a whole plane can have very different values.", "The slab is bare and stoichiometric. A learned potential (PET-OMat) chose its cut and starting positions, from which r²SCAN+rVV10 relaxed it. A reconstruction may have been missed, and no other thickness was tried.", "The values leave out spin–orbit coupling.", "The remaining notes are on the crystal's structure and ground state.", "Tb is calculated as trivalent, with its 4f electrons held in the core, so their moment and levels are left out. Its PAW file is pslibrary's, regenerated with an added f projector that was set by agreement with VASP.", "The ground state's values with spin–orbit coupling are our DFT code's without it, plus the changes that VASP finds in r²SCAN, since our DFT code can't add it with our PAW files that hold 4f electrons in the core."], "structure": {"cell": {"a": 4.258, "c": 16.629}, "sites": [["Tb", "4e", 0, 0, 0.177], ["Zr", "4c", 0, 0.5, 0], ["Sb", "4e", 0, 0, 0.3675]], "relaxed_in": "r²SCAN+rVV10", "starting_structure": "a calculated one from the Materials Project", "slab": {"atoms": 48, "thickness_A": 13.5, "surface_cell": {"a": 4.26, "b": 20.97, "gamma": 90.0}}}, "values": {"surface_energy_J_per_m2": 1.63, "work_function_eV": 3.82, "tensile_surface_stress_averaged_over_directions_N_per_m": 0.9, "outer_atoms_move_out_from_slab_middle_A": {"Zr": -0.24}}, "ground_state": {"method": "r²SCAN+rVV10", "program": "our DFT code", "energy_above_hull_meV_per_atom": 0, "magnetic_order_without_4f_moments": "none"}, "notes_on_the_results": {"notes": ["The cut breaks 13.4 Tb–Sb (3.10 to 3.17 Å), 9.0 Tb–Zr (3.63 Å), 4.5 Tb–Tb (3.87 Å), 4.5 Zr–Sb (3.06 Å) and 4.5 Zr–Zr (3.01 Å) bonds per nm², for the two new faces together.", "Another cut of this face gives 1.65 J/m², as the mean of its two sides."]}, "run_times": {"this_property": ["The learned potential PET-OMat, first guess at the structure, which DFT may not use (6 atoms): 14 s on 4 vCPUs (Intel Xeon).", "The learned potential PET-OMat, screening and relaxations of candidate slabs, 3 runs (at most 96 atoms): from 30 s (1 face) to 1.9 min (12 faces) on 16 vCPUs (AMD EPYC), summing to 2.9 min.", "Our DFT code, r²SCAN+rVV10 relaxation in a fixed cell, 6 runs (cell with vacuum): from 18 s (12 atoms, 81 k-points, 5 steps) to 2.3 min (24 atoms, 36 k-points, 6 steps) on 16 vCPUs, summing to 8.8 min.", "Our DFT code, r²SCAN+rVV10 single point, 9 runs: from 15 s (12 atoms, 169 k-points, cell with vacuum) to 3.3 min (24 atoms, 78 k-points, cell with vacuum) on 16 vCPUs (AMD EPYC), summing to 13 min.", "Our DFT code, r²SCAN+rVV10 single point, 2 runs (6 atoms): 34 s (1,352 k-points) and 2.1 min (1,456 k-points) on 4 vCPUs.", "Together these used 6.6 vCPU-hours.", "These runs were for 6 cuts of its faces together."]}}